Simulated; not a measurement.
{"formula": "C6H10O5", "space_group": "P2_1", "property": "electric field gradients and quadrupole couplings", "method": {"name": "r²SCAN+rVV10", "program": "dft", "known_error": "In our tests on 74 crystals, 83 quadrupole couplings of various elements lay typically 10% from the measured ones, and within 25% four times in five, though small ones can be far off."}, "notes": ["The gradients are for atoms at rest. Vzz is the tensor's principal value of largest size. A coupling is the size of eQVzz/h, for the isotope's tabulated quadrupole moment Q (Stone, IAEA, INDC(NDS)-0833, 2021). A site's number counts its element's sites in the structure's order.", "Our tests had no ²H. Where water or a CH₃, NH₃ or NH₄ group turns, a measured coupling is an average, and can be far smaller.", "The remaining notes are on the crystal's structure and ground state.", "In a crystal of molecules, the gap in r²SCAN+rVV10 was typically 35 to 45% narrower than by G₀W₀ in our tests."], "caution": "Some of these results are doubtful; see the notes after them.", "values": {"sites": {"C1": {"Vzz_1e21_V_per_m2": 4.94, "asymmetry": 0.12}, "C2": {"Vzz_1e21_V_per_m2": -0.83, "asymmetry": 0.93}, "C3": {"Vzz_1e21_V_per_m2": 3.73, "asymmetry": 0.31}, "C4": {"Vzz_1e21_V_per_m2": 3.45, "asymmetry": 0.36}, "C5": {"Vzz_1e21_V_per_m2": -3.78, "asymmetry": 0.92}, "C6": {"Vzz_1e21_V_per_m2": 3.78, "asymmetry": 0.41}, "H1": {"Vzz_1e21_V_per_m2": 2.65, "asymmetry": 0.08, "isotope": "2H", "quadrupole_coupling_size_MHz": 0.183, "highest_NQR_line_MHz": 0.141}, "H2": {"Vzz_1e21_V_per_m2": 2.71, "asymmetry": 0.04, "isotope": "2H", "quadrupole_coupling_size_MHz": 0.187, "highest_NQR_line_MHz": 0.142}, "H3": {"Vzz_1e21_V_per_m2": 2.75, "asymmetry": 0.01, "isotope": "2H", "quadrupole_coupling_size_MHz": 0.19, "highest_NQR_line_MHz": 0.143}, "H4": {"Vzz_1e21_V_per_m2": 3.03, "asymmetry": 0.15, "isotope": "2H", "quadrupole_coupling_size_MHz": 0.209, "highest_NQR_line_MHz": 0.165}, "H5": {"Vzz_1e21_V_per_m2": 2.66, "asymmetry": 0.05, "isotope": "2H", "quadrupole_coupling_size_MHz": 0.184, "highest_NQR_line_MHz": 0.14}, "H6": {"Vzz_1e21_V_per_m2": 2.65, "asymmetry": 0.08, "isotope": "2H", "quadrupole_coupling_size_MHz": 0.183, "highest_NQR_line_MHz": 0.141}, "H7": {"Vzz_1e21_V_per_m2": 2.8, "asymmetry": 0.17, "isotope": "2H", "quadrupole_coupling_size_MHz": 0.193, "highest_NQR_line_MHz": 0.153}, "H8": {"Vzz_1e21_V_per_m2": 2.64, "asymmetry": 0.07, "isotope": "2H", "quadrupole_coupling_size_MHz": 0.183, "highest_NQR_line_MHz": 0.14}, "H9": {"Vzz_1e21_V_per_m2": 3.18, "asymmetry": 0.17, "isotope": "2H", "quadrupole_coupling_size_MHz": 0.22, "highest_NQR_line_MHz": 0.174}, "H10": {"Vzz_1e21_V_per_m2": 2.59, "asymmetry": 0.09, "isotope": "2H", "quadrupole_coupling_size_MHz": 0.179, "highest_NQR_line_MHz": 0.138}, "O1": {"Vzz_1e21_V_per_m2": -15.8, "asymmetry": 0.96, "Vzz_axis": "at 89° to the line to its nearest atom, an H", "isotope": "17O", "quadrupole_coupling_size_MHz": 9.77, "highest_NQR_line_MHz": 2.6}, "O2": {"Vzz_1e21_V_per_m2": 15.6, "asymmetry": 0.97, "isotope": "17O", "quadrupole_coupling_size_MHz": 9.63, "highest_NQR_line_MHz": 2.56}, "O3": {"Vzz_1e21_V_per_m2": 14.0, "asymmetry": 0.49, "Vzz_axis": "at 36° to its shortest bond (to C)", "isotope": "17O", "quadrupole_coupling_size_MHz": 8.68, "highest_NQR_line_MHz": 2.5}, "O4": {"Vzz_1e21_V_per_m2": -14.5, "asymmetry": 0.04, "Vzz_axis": "at 89° to its shortest bond (to C)", "isotope": "17O", "quadrupole_coupling_size_MHz": 8.96, "highest_NQR_line_MHz": 2.69}, "O5": {"Vzz_1e21_V_per_m2": 15.4, "asymmetry": 0.96, "Vzz_axis": "at 50° to the line to its nearest atom, an H", "isotope": "17O", "quadrupole_coupling_size_MHz": 9.53, "highest_NQR_line_MHz": 2.54}}}, "structure": {"cell": {"a": 6.112, "b": 8.651, "c": 6.364, "beta": 92.49}, "sites": [["C", "2a", 0.01, 0, 0.4472], ["C", "2a", 0.0343, 0.6029, 0.7429], ["C", "2a", 0.1221, 0.0793, 0.6324], ["C", "2a", 0.2382, 0.5323, 0.8475], ["C", "2a", 0.3502, 0.4587, 0.6602], ["C", "2a", 0.3881, 0.6431, 0.9717], ["H", "2a", 0.0199, 0.1743, 0.6865], ["H", "2a", 0.0704, 0.7201, 0.691], ["H", "2a", 0.1036, 0.107, 0.1544], ["H", "2a", 0.0365, 0.9494, 0.8714], ["H", "2a", 0.1025, 0.8973, 0.407], ["H", "2a", 0.276, 0.1279, 0.5813], ["H", "2a", 0.305, 0.3552, 0.0447], ["H", "2a", 0.2961, 0.6978, 0.0957], ["H", "2a", 0.3716, 0.8348, 0.8045], ["H", "2a", 0.4766, 0.0775, 0.9549], ["O", "2a", 0.1723, 0.976, 0.8009], ["O", "2a", 0.1739, 0.4073, 0.9787], ["O", "2a", 0.2071, 0.4472, 0.4945], ["O", "2a", 0.4658, 0.9092, 0.342], ["O", "2a", 0.4827, 0.7554, 0.8397]], "relaxed_in": "r²SCAN+rVV10", "starting_structure": "a measured one from the Crystallography Open Database"}, "ground_state": {"method": "r²SCAN+rVV10", "program": "dft", "energy_above_hull_meV_per_atom": 202, "magnetic_order": "none"}, "notes_on_the_results": {"notes": ["By Löwdin's projections, O1's p orbital along the axis of Vzz holds 1.91 electrons, and the two across it 1.50 each on average; O2's p orbital along the axis of Vzz holds 1.33 electrons, and the two across it 1.78 each on average; O5's p orbital along the axis of Vzz holds 1.33 electrons, and the two across it 1.78 each on average. These counts move charge from anions to cations, so they compare only between sites with like neighbours, and to about 0.03 electron. In our tests such counts followed large changes of a gradient, but not always those of about 10%.", "Where the asymmetry is near 1, Vzz's sign and axis say little.", "The remaining notes are on the crystal's structure and ground state.", "Its volume ends 7% smaller than in the measured structure from which it began. The calculation leaves out thermal and zero-point expansion."]}, "run_times": {"this_property": ["r²SCAN+rVV10 single point with electric field gradients (42 atoms, 108 k-points): 21 s on 16 vCPUs (Intel Xeon).", "r²SCAN+rVV10 single point (42 atoms, 108 k-points): 33 s on 16 vCPUs (Intel Xeon).", "Together these used 14 vCPU-minutes."]}}